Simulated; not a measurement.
{"formula": "Ba2Mg7", "space_group": "R-3m", "property": "optical response and colour of a metal", "method": {"name": "r²SCAN", "program": "dft", "known_error": "In our tests on 21 metals, its reflectance near 633 nm missed the measured one by 4 percentage points in the median, but by 19 to 28 in copper, TiN and AuAl₂, and in an earlier test by 38 in VN."}, "notes": ["The spectrum is that of independent particles, without local fields or spin–orbit coupling. The free electrons' damping isn't calculated, but taken as 0.1 eV. The transitions between bands are smeared by 0.1 eV, and their lifetimes, which would smooth peaks and dips, are left out.", "A reflectance is a flat surface's at normal incidence, and the colour is that of its mirror reflection in daylight. They and ε are means over polarisations. The film is free-standing and has that mean ε, and the sunlight is AM1.5G. The sphere is far smaller than the wavelength, and a value for a range is a mean over photon energy.", "The lowest plasmon is taken as the first energy at which ε₁ rises through zero with an ε₂ under 2, or under 5 if that zero is sharp. The strongest peak of energy loss can lie far higher. Over 8 eV ε₁ often grazes zero, so the plasmon can be many eV wide, and another zero could have counted. Its energy hasn't been tested against measurement."], "values": {"unscreened_plasma_energy_of_free_electrons_eV": 3.0, "least_unscreened_plasma_energy_over_polarisations_eV": 2.62, "polarisation_of_plasmon_and_onset": "across c", "lowest_plasmon_eV": 9.22, "interband_onset_eV": null, "reflectance_percent": {"450 nm": 67, "550 nm": 69, "633 nm": 70, "650 nm": 69}, "permittivity_at_633_nm": {"ε1": -13, "ε2": 15}, "interband_ε2": {"0.5 eV": 92, "0.75 eV": 51, "1 eV": 33, "1.25 eV": 23, "1.5 eV": 20, "2 eV": 15, "3 eV": 6.4, "5 eV": 1.7}, "plasmonic_quality_−ε1/ε2_at_633_nm": 0.83, "colour_CIELAB": {"L*": 86, "a*": 0, "b*": 2, "C*": 2}, "sunlight_absorbed_by_an_opaque_piece_percent": 29, "daylight_through_a_10_nm_film_percent": 31, "width_of_hyperbolic_range_eV": 0.0, "absorption_of_a_small_sphere_in_water_um2_per_um3": {"400 to 700 nm": 21, "700 to 1350 nm": 5.0}, "mean_interband_ε2_from_800_to_2500_nm": 39}, "structure": {"cell": {"a": 6.466, "c": 46.175}, "sites": [["Ba", "6c", 0, 0, 0.3483], ["Ba", "6c", 0, 0, 0.4466], ["Mg", "3a", 0, 0, 0], ["Mg", "6c", 0, 0, 0.1126], ["Mg", "6c", 0, 0, 0.2205], ["Mg", "9d", 0.5, 0, 0.5], ["Mg", "18h", 0.1673, 0.8327, 0.7249]], "relaxed_in": "r²SCAN", "starting_structure": "a calculated one from the Alexandria database"}, "ground_state": {"method": "r²SCAN", "program": "dft", "energy_above_hull_meV_per_atom": 17, "magnetic_order": "none"}, "notes_on_the_results": {"notes": ["The free electrons' plasma energy is 3.00 eV (3.2 across c and 2.6 along c). The plasmon is given for light polarised across c, where the crystal conducts best. With the transitions between bands, the lowest plasmon lies at 9.22 eV, where that polarisation's ε₁ rises through zero and ε₂, with the free electrons' part, is 0.16.", "For light polarised across c, the ε₂ of the transitions between bands is already over 1 at 0.3 eV, the lowest energy that is looked at, so no onset is given. A clear window, in which it stays under 1 just above the plasmon, is looked for only where the plasmon lies under 5 eV.", "At 633 nm, depending on the polarisation, it reflects 69% across c and 72% along c, a contrast of 3 points.", "The absorption of a small sphere of it in water has no strong, clear peak between 0.5 and 5 eV, but rises to 259 μm² per μm³ by 5 eV. The sphere's plasmon needs ε₁ near −3.5 and a small ε₂."]}, "run_times": {"this_property": ["r²SCAN single point with independent-particle optics (18 atoms, 121 k-points, 261 bands, k·p interpolation between the k-points): 2.2 min on 4 vCPUs (AMD EPYC)."]}}